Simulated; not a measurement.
{"formula": "C14H18Br4GeN2", "space_group": "Cmce", "property": "electric field gradients and quadrupole couplings", "method": {"name": "r²SCAN+rVV10", "program": "dft", "known_error": "In our tests on 74 crystals, 83 quadrupole couplings of various elements lay typically 10% from the measured ones, and within 25% four times in five, though small ones can be far off."}, "notes": ["The gradients are for atoms at rest. Vzz is the tensor's principal value of largest size. A coupling is the size of eQVzz/h, for the isotope's tabulated quadrupole moment Q (Stone, IAEA, INDC(NDS)-0833, 2021). A site's number counts its element's sites in the structure's order.", "Our tests had no ²H, and no ¹⁴N in a molecule. Where water or a CH₃, NH₃ or NH₄ group turns, a measured coupling is an average, and can be far smaller.", "The remaining notes are on the crystal's structure and ground state.", "In a crystal of molecules, the gap in r²SCAN+rVV10 was typically 35 to 45% narrower than by G₀W₀ in our tests."], "caution": "Some of these results are doubtful; see the notes after them.", "values": {"sites": {"N": {"Vzz_1e21_V_per_m2": -2.61, "asymmetry": 0.55, "isotope": "14N", "quadrupole_coupling_size_MHz": 1.29, "highest_NQR_line_MHz": 1.14}, "H1": {"Vzz_1e21_V_per_m2": 2.79, "asymmetry": 0.09, "isotope": "2H", "quadrupole_coupling_size_MHz": 0.193, "highest_NQR_line_MHz": 0.149}, "H2": {"Vzz_1e21_V_per_m2": 2.79, "asymmetry": 0.07, "isotope": "2H", "quadrupole_coupling_size_MHz": 0.193, "highest_NQR_line_MHz": 0.148}, "H3": {"Vzz_1e21_V_per_m2": 2.78, "asymmetry": 0.1, "isotope": "2H", "quadrupole_coupling_size_MHz": 0.192, "highest_NQR_line_MHz": 0.149}, "H4": {"Vzz_1e21_V_per_m2": 2.82, "asymmetry": 0.06, "isotope": "2H", "quadrupole_coupling_size_MHz": 0.195, "highest_NQR_line_MHz": 0.149}, "H5": {"Vzz_1e21_V_per_m2": 2.86, "asymmetry": 0.04, "isotope": "2H", "quadrupole_coupling_size_MHz": 0.198, "highest_NQR_line_MHz": 0.15}, "H6": {"Vzz_1e21_V_per_m2": 2.8, "asymmetry": 0.03, "isotope": "2H", "quadrupole_coupling_size_MHz": 0.193, "highest_NQR_line_MHz": 0.147}, "H7": {"Vzz_1e21_V_per_m2": 2.74, "asymmetry": 0.04, "isotope": "2H", "quadrupole_coupling_size_MHz": 0.189, "highest_NQR_line_MHz": 0.144}, "Ge": {"Vzz_1e21_V_per_m2": 1.15, "asymmetry": 0.63, "isotope": "73Ge", "quadrupole_coupling_size_MHz": 5.45, "highest_NQR_line_MHz": 0.879}, "C1": {"Vzz_1e21_V_per_m2": -3.22, "asymmetry": 0.91}, "C2": {"Vzz_1e21_V_per_m2": 2.96, "asymmetry": 0.16}, "C3": {"Vzz_1e21_V_per_m2": -2.79, "asymmetry": 0.85}, "C4": {"Vzz_1e21_V_per_m2": 4.01, "asymmetry": 0.17}, "C5": {"Vzz_1e21_V_per_m2": 2.66, "asymmetry": 0.19}, "C6": {"Vzz_1e21_V_per_m2": -0.81, "asymmetry": 0.98}, "C7": {"Vzz_1e21_V_per_m2": 0.82, "asymmetry": 0.35}, "Br": {"Vzz_1e21_V_per_m2": 45.8, "asymmetry": 0.07, "Vzz_axis": "towards a neighbouring Ge", "isotope": "79Br", "quadrupole_coupling_size_MHz": 342, "highest_NQR_line_MHz": 171}}}, "structure": {"cell": {"a": 7.401, "b": 17.731, "c": 13.15}, "sites": [["N", "8f", 0, 0.0681, 0.1306], ["H", "8f", 0, 0.0239, 0.7728], ["H", "8f", 0, 0.0535, 0.3837], ["H", "8f", 0, 0.1653, 0.0445], ["H", "8f", 0, 0.1737, 0.4626], ["H", "8f", 0, 0.2101, 0.6103], ["H", "16g", 0.1175, 0.1989, 0.7261], ["H", "16g", 0.1181, 0.2454, 0.3951], ["Ge", "4a", 0, 0, 0], ["C", "8f", 0, 0.037, 0.2233], ["C", "8f", 0, 0.081, 0.3101], ["C", "8f", 0, 0.1435, 0.1214], ["C", "8f", 0, 0.1592, 0.3022], ["C", "8f", 0, 0.1913, 0.2046], ["C", "8f", 0, 0.2081, 0.3943], ["C", "8f", 0, 0.2252, 0.6904], ["Br", "16g", 0.2362, 0.0796, 0.9235]], "relaxed_in": "r²SCAN+rVV10", "starting_structure": "a measured one from the Crystallography Open Database"}, "ground_state": {"method": "r²SCAN+rVV10", "program": "dft", "energy_above_hull_meV_per_atom": 136, "magnetic_order": "none"}, "notes_on_the_results": {"notes": ["Among the atoms of Br, Vzz lies along 4 different directions.", "By Löwdin's projections, Br's p orbital along the axis of Vzz holds 1.51 electrons, and the two across it 1.94 each on average. These counts move charge from anions to cations, so they compare only between sites with like neighbours, and to about 0.03 electron. In our tests such counts followed large changes of a gradient, but not always those of about 10%.", "Where the asymmetry is near 1, Vzz's sign and axis say little."]}, "run_times": {"this_property": ["r²SCAN+rVV10 single point with electric field gradients (78 atoms, 75 k-points): 53 s on 16 vCPUs (Intel Xeon).", "r²SCAN+rVV10 single point (78 atoms, 75 k-points): 1.8 min on 16 vCPUs (Intel Xeon).", "Together these used 43 vCPU-minutes."]}}